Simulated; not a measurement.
{"formula": "Cu2Au6Al", "space_group": "C2/m", "property": "Mössbauer parameters", "of": {"nucleus": "197Au"}, "method": {"name": "r²SCAN", "program": "dft", "known_error": "Those of linear gold(I) were 11 to 38% too small, and those of square-planar gold(III) up to 1.9 mm/s off, most of all where the measured one is near zero."}, "notes": ["Spin–orbit coupling is left out, which can move the gradients at and beside Au. In our tests it moved some heavy elements' by next to nothing, and Bi's in Bi₂Se₃ by over half."], "caution": "Some of these results are doubtful; see the notes after them.", "values": {"sites": {"Au1": {"isomer_shift_mm_per_s": null, "quadrupole_splitting_mm_per_s": 1.06, "Vzz_1e21_V_per_m2": 9.95, "asymmetry": 0.1, "Vzz_axis": "towards a neighbouring Al"}, "Au2": {"isomer_shift_mm_per_s": null, "quadrupole_splitting_mm_per_s": -0.42, "Vzz_1e21_V_per_m2": -3.86, "asymmetry": 0.43, "Vzz_axis": "along a"}, "Au3": {"isomer_shift_mm_per_s": null, "quadrupole_splitting_mm_per_s": 1.15, "Vzz_1e21_V_per_m2": 10.4, "asymmetry": 0.52, "Vzz_axis": "at 50° to its shortest bond (to Al)"}}}, "structure": {"cell": {"a": 8.63, "b": 4.1, "c": 8.35, "beta": 104.15}, "sites": [["Cu", "4i", 0.3236, 0, 0.7681], ["Au", "4i", 0.0027, 0, 0.3123], ["Au", "4i", 0.3347, 0, 0.4422], ["Au", "4i", 0.3432, 0, 0.0937], ["Al", "2a", 0, 0, 0]], "relaxed_in": "r²SCAN", "starting_structure": "a calculated one from the Alexandria database"}, "ground_state": {"method": "r²SCAN", "program": "dft", "energy_above_hull_meV_per_atom": 23, "magnetic_order": "none"}, "notes_on_the_results": {"notes": ["The parameters are for atoms at rest. Velocities are for the γ ray of 77.3 keV. The splitting has the sign of eQVzz, for the ground level's tabulated quadrupole moment Q of +547 mb (Stone, IAEA, INDC(NDS)-0833, 2021). A site's number counts its element's sites in the structure's order.", "At Au1 the isomer shift comes out as +1.02 mm/s.", "At Au2 the isomer shift comes out as +0.18 mm/s.", "At Au2, a coarser mesh of k-points changes the quadrupole splitting by 0.03 mm/s.", "At Au3 the isomer shift comes out as +1.47 mm/s.", "By Löwdin's projections in the DFT code, Au1's d orbitals hold 9.73 electrons, and dxy + dx²−y² − (dxz + dyz)/2 − dz² is +0.04, with z along the axis of Vzz; Au2's d orbitals hold 9.77 electrons, and dxy + dx²−y² − (dxz + dyz)/2 − dz² is +0.01, with z along the axis of Vzz; Au3's d orbitals hold 9.68 electrons, and dxy + dx²−y² − (dxz + dyz)/2 − dz² is 0.00, with z along the axis of Vzz. These counts move charge from anions to cations, so they compare only between sites with like neighbours, and to about 0.03 electron. A positive imbalance makes Vzz more positive, but uneven p orbitals, which aren't counted, often outweigh it.", "The isomer shift is against a source in Pt, from the density at the nucleus by a straight line that is fitted to the measured shifts of 12 sites. It misses those by nearly a fifth of their range, so the shift isn't given as a value.", "The remaining notes are on the crystal's structure and ground state.", "The crystal lies 23 meV per atom above another structure of this formula, one built by analogy with a form of Pd₆Cu₂Al, in space group Fmmm."]}, "run_times": {"this_property": ["r²SCAN single point with electric field gradients (9 atoms, 2,800 k-points): 68 s on 16 vCPUs (Intel Xeon).", "r²SCAN single point with electric field gradients on a coarser k-mesh as a check (9 atoms, 1,296 k-points): 62 s on 4 vCPUs (Intel Xeon).", "r²SCAN single point (9 atoms, 576 k-points): 19 s on 16 vCPUs (Intel Xeon).", "Together these used 27 vCPU-minutes."]}}